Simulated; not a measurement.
{"formula": "LiZrNiGa", "space_group": "F-43m", "property": "lattice thermal conductivity", "of": {"temperature_K": 600}, "method": {"name": "the phonons' Boltzmann equation with three-phonon, four-phonon and isotope scattering, and wave-like tunnelling between branches, on forces from r²SCAN", "program": "The DFT code, phono3py 4.13 and FourPhonon 1.3, with our own scripts for the force constants", "known_error": "In our test of r²SCAN near 300 K on 44 crystals that are bonded in three dimensions, it lay typically 13% above single crystals' measured values and 50% above polycrystals', and one in ten was off by a factor of 2."}, "notes": ["The crystal is taken as perfectly ordered, and any mixing of its elements on one kind of site, as in a solid solution, would usually lower the conductivity, and greatly if their masses differ widely.", "The conductivity is a mean over directions, for the perfect lattice as it is at 0 K, whether or not that survives to this temperature.", "The force constants were fitted to the forces in 84 randomly displaced supercells, with Born charges found by perturbation theory with r²SCAN.", "The strongest bonds set the cubic forces' share, which says little of a loosely held atom.", "The carriers' medians are weighted by the heat that each mode carries, and that of the free path needn't be the product of the other two. These medians follow whichever modes still carry the heat, so more scattering can raise them.", "Branches are counted from the lowest at each wavevector.", "The phonons' mesh has 3,375 wavevectors, and a listed mode's share of the heat is that of all its equivalent wavevectors together. The modes nearest Γ also stand for the longer waves that the mesh misses, so their shares, and those of the lowest frequencies, depend on the mesh. The four-phonon rates are sampled at random, so the lifetime and share of a mode that is scattered mostly that way can be far off.", "Tunnelling between branches is in the conductivity, and is left out of the shares of the heat and of the medians.", "The grains' walls are taken to scatter every phonon.", "Wavevectors q are in the reciprocal axes of the conventional cell.", "The remaining notes are on the crystal's structure and ground state.", "In an intermetallic compound, boride, carbide or silicide of a transition metal, the gap in r²SCAN can be too wide as well as too narrow."], "structure": {"cell": {"a": 6.077}, "sites": [["Li", "4a", 0, 0, 0], ["Zr", "4c", 0.25, 0.25, 0.25], ["Ni", "4b", 0.5, 0.5, 0.5], ["Ga", "4d", 0.75, 0.75, 0.75]], "relaxed_in": "r²SCAN", "starting_structure": "a calculated one from the Alexandria database"}, "values": {"conductivity_W_per_m_K": 9.5, "isotopically_pure_conductivity_W_per_m_K": 10, "conductivity_in_100_nm_grains_W_per_m_K": 7.5, "frequency_below_which_heat_is_carried_in_100_nm_grains_cm-1": {"50%": 119, "90%": 175}, "percent_of_heat_by_the_lowest_three_branches_in_100_nm_grains": 75, "lattice_thermal_diffusivity_mm2_per_s": 3.3, "isochoric_heat_capacity_MJ_per_m3_K": 2.86, "heat_carriers": {"median_free_path_nm": 17, "median_speed_km_per_s": 2.7, "median_lifetime_ps": 7.0, "percent_of_heat_capacity_that_carries_half_the_heat": 4.2}, "frequency_below_which_heat_is_carried_cm-1": {"50%": 115, "90%": 171}, "percent_of_heat_by_frequency_cm-1": {"0 to 40": 9, "40 to 60": 6, "60 to 80": 9, "80 to 100": 12, "100 to 120": 21, "120 to 140": 15, "140 to 160": 11, "160 to 180": 11, "180 to 200": 2, "over 200": 4}, "percent_of_heat_by_branch": {"1": 23, "2": 21, "3": 34, "4": 8, "5": 6, "6": 4, "7 to 12": 4}, "modes_that_carry_the_most_heat": [{"branch": 3, "at": "q = (1/15, 1/15, 1/15)", "equivalent_wavevectors": 8, "frequency_cm-1": 39, "speed_km_per_s": 6.0, "lifetime_ps": 32, "percent_of_heat": 3.8}, {"branch": 3, "at": "q = (1/3, 1/5, 1/15)", "equivalent_wavevectors": 48, "frequency_cm-1": 118, "speed_km_per_s": 4.5, "lifetime_ps": 11, "percent_of_heat": 2.9}, {"branch": 3, "at": "q = (2/15, 0, 0)", "equivalent_wavevectors": 6, "frequency_cm-1": 40, "speed_km_per_s": 5.4, "lifetime_ps": 26, "percent_of_heat": 1.7}, {"branch": 3, "at": "q = (4/15, 2/15, 2/15)", "equivalent_wavevectors": 24, "frequency_cm-1": 101, "speed_km_per_s": 5.0, "lifetime_ps": 11, "percent_of_heat": 1.7}, {"branch": 3, "at": "q = (1/5, 1/5, 1/15)", "equivalent_wavevectors": 24, "frequency_cm-1": 92, "speed_km_per_s": 5.2, "lifetime_ps": 9.1, "percent_of_heat": 1.6}, {"branch": 3, "at": "q = (1/5, 1/15, 1/15)", "equivalent_wavevectors": 24, "frequency_cm-1": 69, "speed_km_per_s": 5.5, "lifetime_ps": 6.7, "percent_of_heat": 1.5}, {"branch": 3, "at": "q = (4/15, 4/15, 2/15)", "equivalent_wavevectors": 24, "frequency_cm-1": 121, "speed_km_per_s": 4.4, "lifetime_ps": 11, "percent_of_heat": 1.4}, {"branch": 3, "at": "q = (4/15, 2/15, 0)", "equivalent_wavevectors": 24, "frequency_cm-1": 91, "speed_km_per_s": 5.1, "lifetime_ps": 8.0, "percent_of_heat": 1.4}], "heat_capacity_weighted_anharmonic_linewidth_percent_of_frequency": 0.79, "cubic_forces_at_classical_thermal_displacements_percent_of_harmonic": 17, "four_phonon_percent_of_heat_carrying_phonons_scattering": 29, "tunnelling_percent_of_conductivity": 2}, "ground_state": {"method": "r²SCAN", "program": "dft", "energy_above_hull_meV_per_atom": 0, "magnetic_order": "none"}, "notes_on_the_results": {"notes": ["The conductivity would be 63% higher without four-phonon scattering, and 1% lower in the relaxation-time approximation. The rise without four-phonon scattering is more than those collisions' share suggests, partly since it rests on modes with little other scattering, which are sampled coarsely.", "Our own correction for the longest sound waves, which phono3py's mesh samples poorly, gives 5% of the conductivity.", "By the fitted force constants, the lowest optical mode at Γ is 184 cm⁻¹, with 60% of its kinetic energy on Ga and 34% on Ni; and the lowest mode of the waves that double the cell, at L, is 127 cm⁻¹, moving the atoms mostly across the wavevector, with 52% of its kinetic energy on Zr and 45% on Ni. A mode can be low because its atoms are heavy, so these shares needn't show which atom is held most loosely.", "A separate calculation of its harmonic spectrum, by frozen waves, found no imaginary mode at its own wavevectors."]}, "run_times": {"this_property": ["Drawing of randomly displaced supercells: 1 s on 4 vCPUs (Intel Xeon).", "r²SCAN single point, 84 runs: from 9 s (16 atoms, 24 k-points) to 44 s (32 atoms, 18 k-points) on 4 vCPUs (Intel Xeon), summing to 31 min.", "r²SCAN single point, 4 runs (32 atoms): from 18 s (24 k-points) to 25 s (36 k-points) on 16 vCPUs (Intel Xeon), summing to 86 s.", "r²SCAN DFPT permittivity and Born charges with their ground state (4 atoms, 7×7×7 k-mesh, further k-points of its own for the field's response): 17 s on 4 vCPUs (Intel Xeon).", "phono3py and FourPhonon, phonon Boltzmann transport with three-phonon scattering and randomly sampled four-phonon processes, after a fit of force constants to given forces (4 atoms, 3,375 three-phonon q-points): 86 s on 16 vCPUs (AMD EPYC).", "Together these used 2.8 vCPU-hours."]}}